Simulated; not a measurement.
{"formula": "Ag2SnGeS4", "space_group": "Pmn2_1", "property": "refractive index and optical absorption", "method": {"name": "r²SCAN by independent particles, moved to HSE06's gap, without excitons, local fields, phonons or spin–orbit coupling", "program": "dft", "known_error": "In our tests on 54 crystals with direct gaps over 1.2 eV, it missed the refractive index measured below the gap by 3% on average, while Abbe numbers were about a quarter too high, and absorption near the edge was often only half the measured."}, "notes": ["The onsets share the error of HSE06's gap. In our tests on 80 compounds of Cu or Ag, HSE06 missed the measured gap by 0.35 eV on average, and was usually too narrow.", "Coordinates of k are in the reciprocal axes of the conventional cell.", "The remaining notes are on the crystal's structure and ground state.", "r²SCAN puts Cu's and Ag's filled d levels too high, so such a compound's gap is typically 0.6 to 1.1 eV too narrow, and can close."], "caution": "Some of these results are doubtful; see the notes after them.", "structure": {"cell": {"a": 9.177, "b": 6.549, "c": 6.229}, "sites": [["Ag", "4b", 0.2464, 0.2007, 0], ["Sn", "2a", 0, 0.7357, 0.0324], ["Ge", "2a", 0, 0.3385, 0.4964], ["S", "2a", 0, 0.347, 0.1324], ["S", "2a", 0, 0.663, 0.6123], ["S", "4b", 0.2037, 0.1863, 0.5945]], "relaxed_in": "r²SCAN", "starting_structure": "a calculated one from the Alexandria database"}, "values": {"refractive_index_at_long_wavelengths": 2.75, "electronic_permittivity": 7.58, "refractive_index_at_589_nm": 3.2, "refractive_index_at_589_nm_by_polarisation": {"along a": 3.83, "along b": 2.77, "along c": 2.89}, "birefringence_at_long_wavelengths": 0.516, "birefringence_at_589_nm": 1.06, "abbe_number": null, "onset_of_direct_absorption_at_1_per_μm_eV": 2.43, "onset_above_band_gap_eV": 0.24, "onset_of_direct_absorption_at_10_per_μm_eV": 2.47, "direct_absorption_at_589_nm_per_μm": 0, "efficiency_of_an_ideal_solar_cell_0.5_μm_thick_by_direct_absorption_percent": 12.3}, "ground_state": {"method": "r²SCAN", "program": "dft", "energy_above_hull_meV_per_atom": 11, "magnetic_order": "none"}, "notes_on_the_results": {"notes": ["Every transition is moved up by 0.48 eV, which makes the least direct gap 2.43 eV, as in HSE06. The band gap in HSE06 is 2.19 eV, and without phonons nothing is absorbed between the two.", "The transition across r²SCAN's least direct gap, at a point near k = (0.5, 0.38, 0.28), is allowed: its Kane energy 2|p|²/m is 2.30 eV, as a mean over polarisations (6.8 along a, 0.05 along b and 0.05 along c). That is summed over the 2 transitions within about 0.03 eV of the lowest. Another strong transition lies only 0.09 eV higher, and isn't counted.", "The polarisations' onsets lie close together: their spread, from where one reaches 1 per μm to where all do, is 0.07 eV.", "Up to 9 eV, the mean ε₂, smoothed, has peaks of 7.0 at 2.7 eV, 7.2 at 3.3 eV, 8.4 at 5.4 eV and 6.9 at 7.6 eV.", "The mean index rises by 0.8337 from 656 to 486 nm, for an Abbe number of 2.6, which doesn't count, since the crystal absorbs at or near those wavelengths.", "Sunlight (AM1.5G) offers 10.8 mA/cm² above the band gap of 2.19 eV, of which a film 500 nm thick on a mirror, with no reflection at its front, absorbs 7.1 by direct transitions. With only the radiative loss of a perfect absorber with that gap, a film's efficiency would be 12.3%.", "Spin–orbit coupling, which is left out, narrows the least direct gap by 0.07 eV, and may move the onsets by as much."]}, "run_times": {"this_property": ["HSE06 single point with band energies (16 atoms, 24 k-points, bands at 10 k-points): 48 s on 16 vCPUs (AMD EPYC).", "r²SCAN single point with independent-particle optics, 2 runs (16 atoms, 54 k-points): 47 s (1 k-point for the optics, 28 empty bands) and 15 min (70 empty bands) on 4 vCPUs (AMD EPYC).", "Together these used 74 vCPU-minutes."]}}